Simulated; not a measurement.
{"formula": "Na2CeUSe4", "space_group": "P2/m", "property": "orbital make-up of the electronic states", "method": {"name": "r²SCAN+rVV10, with Löwdin's projections of the states", "program": "our DFT code", "known_error": "In our tests on 61 crystals, our DFT code and VASP agreed within 0.05 eV on a centre and 1 point on a share nine times in ten, but another choice of orbitals often changes a share by 10 to 60% of itself, and typically moves a centre by 0.1 eV, or by 0.3 for an early metal's d and 0.7 for a metal's p."}, "notes": ["Our DFT code projects the states on free atoms' orbitals, made orthogonal by Löwdin's method, and our own script averages over energy, so counts and shares are approximate.", "A shell's centre is the mean energy of the middle 80% of its filled states, over all its element's atoms, and its marks are the means around their 10% and 90% points. Its count includes its share of the bonds, so a formally empty shell has one too.", "In reality the 5f states of U are much changed by spin–orbit coupling and by correlation, which are left out, so their figures are only a rough guide.", "The shares of the highest filled and the lowest empty state are means over any states that are degenerate with them. Those within 0.3 eV can differ, since a flatter band nearby can outweigh that state.", "The rest of the states lies in shells that aren't named, such as most elements' outer s, or in no orbital, as between the atoms. Most metals' empty p shells aren't projected on, so their neighbours' counts and shares take in part of that weight.", "The d shells of Ce and U are wide enough to take in part of the neighbours' states, so their weight in the filled states can be too high.", "These states are calculated without spin–orbit coupling, which would split Ce 4f and Se 4p.", "The remaining notes are on the crystal's structure and ground state.", "r²SCAN leaves the 4f electron of trivalent Ce at the Fermi level, which can make an insulator a metal. A partly filled 4f shell has several states in r²SCAN, and a calculation can end in one that is up to 0.1 eV per atom above the lowest.", "A partly filled 5f shell has several states in r²SCAN, and a calculation can end in one that is up to 0.1 eV per atom above the lowest, with another gap and another ranking of the magnetic orders.", "The ground state's moments on uranium are the spins alone, without the orbital moments that spin–orbit coupling brings. The real moments on uranium, and their order, may be quite different, or they may vanish.", "r²SCAN puts the filled 5f levels of uranium too high and the empty ones too low, so the real gap may be much wider than r²SCAN's.", "With spin–orbit coupling a gap in r²SCAN+rVV10 is usually too narrow, so it needn't be nearer the real one than the gap without.", "r²SCAN+rVV10 can choose the wrong magnetic order, or give one to a crystal that really has none."], "structure": {"cell": {"a": 7.394, "b": 4.272, "c": 7.287, "beta": 109.74}, "sites": [["Na", "1a", 0, 0, 0], ["Na", "1e", 0.5, 0.5, 0], ["Ce", "1f", 0, 0.5, 0.5], ["U", "1g", 0.5, 0, 0.5], ["Se", "2m", 0.2497, 0, 0.7407], ["Se", "2n", 0.256, 0.5, 0.2602]], "relaxed_in": "r²SCAN+rVV10", "starting_structure": "a calculated one from the Alexandria database"}, "values": {"filled_shells": {"Ce 5d": {"electrons_per_atom": 1.8, "centre_eV": null, "lower_mark_eV": null, "upper_mark_eV": -2.4}, "Ce 4f": {"electrons_per_atom": 1.2, "centre_eV": -0.55, "lower_mark_eV": -2.6, "upper_mark_eV": -0.3}, "U 6d": {"electrons_per_atom": 2.0, "centre_eV": null, "lower_mark_eV": null, "upper_mark_eV": -2.8}, "U 5f": {"electrons_per_atom": 3.2, "centre_eV": -0.3, "lower_mark_eV": -2.2, "upper_mark_eV": -0.1}, "Se 4p": {"electrons_per_atom": 4.7, "centre_eV": -3.28, "lower_mark_eV": -4.4, "upper_mark_eV": -2.4}}, "shares_within_0.3_eV_of_the_valence_band_top_percent": {"U 5f": 88, "Se 4p": 4, "Ce 4f": 3, "Ce 5d": 3, "U 6d": 1, "the rest": 1}, "shares_within_0.3_eV_of_the_conduction_band_bottom_percent": {"Ce 4f": 72, "U 6d": 11, "Ce 5d": 10, "Se 4p": 3, "U 5f": 2, "the rest": 3}, "shares_of_the_highest_filled_state_percent": {"U 5f": 85, "Se 4p": 8, "Ce 4f": 7, "the rest": 1}, "shares_of_the_lowest_empty_state_percent": {"U 6d": 44, "Ce 5d": 39, "Se 4p": 8, "the rest": 8}}, "ground_state": {"method": "r²SCAN+rVV10", "program": "our DFT code", "energy_above_hull_meV_per_atom": 3, "magnetic_order": "antiferromagnetic"}, "notes_on_the_results": {"notes": ["Part of Ce 5d lies far down, among the s bands, which pull its lower mark down to −11.6 eV, and can pull its centre too, which comes out at −4.20 eV, so neither is given as a value.", "Part of U 6d lies far down, among the s bands, which pull its lower mark down to −13.3 eV, and can pull its centre too, which comes out at −4.70 eV, so neither is given as a value.", "Energies are from the valence-band top, and states are counted down to −12 eV, or −17 for Ce 5d, U 6d and Se 4p. A shell may have gaps between its marks, so its centre is a mean and needn't be a level. Weight in a distant band can pull a mark far out, and the centre too."]}, "run_times": {"this_property": ["Our DFT code, r²SCAN+rVV10 single point with density of states (16 atoms, 5×5×5 k-mesh, 8×8×8 k-mesh for the density of states, spin-polarised): 15 min on 16 vCPUs (AMD EPYC)."]}}